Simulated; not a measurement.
{"material": "amorphous SiO₂/largely crystalline HfO₂ with an oxide layer of 75% P and 25% Ga", "family": "dipole layers between amorphous silica and largely crystalline hafnia", "design": {"dopant": "P", "codopant": "Ga", "share": 25}, "added_cations_1e14_per_cm2": {"Ga": 1.81, "P": 5.44}, "method": "Learned potentials made this structure. NEP89 quenched the two films, and PET-MAD relaxed them, and then, with every mass set to 25 u, melted the middle of the stack at 5000 K, held it at 3200 K for 4.5 ps, cooled it to 1400 K in 9 ps and then to 100 K, and relaxed it. r²SCAN at 500 eV (PAW, Γ point, dipole correction) then relaxed it for up to 12 steps, towards 0.12 eV/Å. Atoms tagged 0 stayed where the potentials put them, and those tagged 2 moved as one body. The undoped stacks' and crystalline oxides' values were calculated beforehand in the DFT code, with the same PAW files. A threshold shift is the vacuum step of a blank, which is the same stack with a layer of HfO₂, less this stack's. In trials with P alone, no chain of bonds joined the silica to the hafnia in 3 of 16 cells. The shift of such a cell is that of two separate faces with the oxide between them, and not of a bonded gate stack.", "check_against_measurements": "This method missed its check: for six elements, differences between mean shifts were 0.32 V off, where 0.25 was allowed and predicting no change gives 0.44. That supports a large change's direction, and not its size. The other quantities are unchecked. No measured shift was compared for Ga. No measured shift was compared for P.", "limits": "There is no silicon channel, gate metal or fixed charge, and the layer was put at the interface by hand. The potentials have no explicit long-range electrostatics. PET-MAD's energies favour large dipoles more than r²SCAN's do, so it probably exaggerates differences between layers. The slab's free faces can set its gap. The melt's height is fixed by an assumed volume for each oxide, which the added thickness mostly repeats.", "note": "This is one small glass. Its step scatters from glass to glass by 0.6 to 1.2 V, depending on the layer, so only the mean of many is a prediction. A state's shares are as the DFT code divides it among the atoms, and another division would give other shares.", "zero_of_the_shifts": "The blank only adds HfO₂ to HfO₂, which should shift nothing, yet its vacuum step lies 0.26 ± 0.05 V from that of the stack with no layer, for an unknown cause. So the zero of these shifts is unsure by about that much, and those from the blank were mostly more negative than the measured ones.", "threshold_shift_of_all_cells_V": {"mean": -0.287, "standard_error": 0.1, "cells": 124, "mean_from_the_stack_with_no_layer": -0.021}, "r2SCAN": {"vacuum_step_hafnia_less_silica_eV": 0.261, "slab_gap_eV": 3.536, "highest_filled_state_shares": {"Si": 0.0, "O": 0.96, "Hf": 0.04, "P": 0.0, "Ga": 0.0}, "lowest_empty_state_shares": {"Si": 0.0, "O": 0.4, "Hf": 0.59, "P": 0.0, "Ga": 0.0}, "threshold_shift_V": -2.663, "largest_force_left_eV_per_angstrom": 0.151, "dopants": {"Ga": {"effective_coordination_number": 3.96, "oxygen_bond_angstrom": 1.854, "share_of_its_oxygens_on_Si": 0.25, "share_of_its_oxygens_on_Hf": 0.38}, "P": {"effective_coordination_number": 3.86, "oxygen_bond_angstrom": 1.533, "share_of_its_oxygens_on_Si": 0.23, "share_of_its_oxygens_on_Hf": 0.45}}, "Si_O_Si_bridges": 44, "oxygens_on_one_Si": 7, "O_O_bonds": 0}, "structure_from_the_learned_potentials": {"cell_angstrom": [10.5, 10.5, 30.0], "elements": "Si O O O O O Si Si Si O O Si O O O O Si O Si O O Si Si O O O Si O O Si O O Si Si O Si O Si O O Si Si Si O O O O O Si O O O O O O O O O Si O O O Si O Si O Si O O O Si O Hf Hf Hf O O O O O O O O O O O O Hf Hf Hf O O Hf Hf Hf O Hf Hf O Hf Hf O O O O O Hf O O O Hf Hf O Hf O O O Hf O Hf O O O O O O O O Hf O O O O O O Hf Hf Hf O Hf O O O O O P O O O O O O O P Ga O O O O O Ga O O P O P O P O P", "tags": "11100010111010010101100000010100011110001100100101010010101101101001010122221122211221111112112221212121112211112111221221111222221221212221112211111111111111111111111111", "positions_angstrom": [[9.698, 5.763, 11.266], [9.104, 5.173, 9.881], [4.037, 10.197, 9.719], [1.648, 9.165, 5.668], [3.771, 7.743, 5.29], [7.476, 1.032, 5.931], [2.765, 2.257, 12.037], [8.667, 5.42, 8.344], [0.224, 3.608, 13.077], [1.885, 0.971, 12.107], [5.622, 3.883, 11.302], [5.131, 8.196, 6.077], [6.839, 8.489, 12.915], [7.151, 5.95, 8.224], [3.136, 3.356, 7.233], [7.492, 6.039, 13.829], [9.757, 3.975, 6.322], [9.682, 4.572, 12.384], [4.71, 3.02, 7.205], [3.551, 2.471, 10.687], [1.95, 4.331, 9.424], [0.182, 9.459, 6.284], [2.316, 7.725, 5.986], [6.136, 0.165, 7.953], [9.752, 8.157, 5.947], [8.655, 4.036, 7.51], [6.038, 0.501, 6.394], [1.811, 9.207, 11.016], [9.465, 2.635, 5.517], [2.04, 4.954, 10.903], [4.958, 1.707, 6.267], [1.26, 6.576, 5.567], [10.224, 6.617, 6.132], [3.39, 9.034, 10.698], [3.84, 2.228, 13.253], [5.134, 2.705, 10.335], [1.362, 6.205, 15.743], [5.891, 5.716, 7.235], [1.317, 1.88, 8.535], [0.708, 3.971, 7.039], [5.655, 0.04, 9.521], [5.021, 5.222, 12.086], [0.189, 0.71, 8.694], [9.818, 6.382, 7.703], [6.053, 6.392, 11.623], [0.458, 9.828, 7.86], [9.933, 0.17, 5.568], [5.998, 1.358, 10.447], [9.016, 1.282, 6.284], [1.656, 3.581, 12.042], [6.062, 6.858, 6.061], [10.482, 0.426, 10.261], [9.345, 1.273, 7.905], [4.539, 5.926, 8.127], [3.54, 7.612, 9.945], [2.402, 7.455, 7.596], [8.723, 6.964, 11.71], [9.585, 5.311, 5.394], [0.831, 10.381, 11.525], [3.487, 5.353, 11.436], [4.741, 8.423, 7.648], [4.271, 8.964, 12.055], [7.308, 6.956, 12.548], [5.104, 2.772, 8.75], [5.832, 9.445, 12.125], [5.697, 9.625, 5.571], [1.774, 3.389, 8.104], [0.824, 5.987, 11.078], [5.662, 4.224, 6.636], [4.885, 5.162, 13.683], [3.788, 7.325, 8.403], [6.366, 9.484, 10.566], [4.378, 4.384, 24.27], [7.878, 9.636, 24.288], [6.128, 1.719, 23.173], [7.878, 0.604, 22.896], [6.324, 7.021, 16.253], [1.644, 5.351, 18.779], [6.13, 8.342, 24.657], [4.379, 3.131, 22.685], [7.882, 8.386, 22.703], [8.692, 9.574, 16.931], [0.427, 9.565, 18.795], [6.126, 5.531, 24.703], [6.125, 0.285, 24.709], [2.1, 9.394, 20.515], [6.09, 10.0, 20.967], [0.155, 10.213, 16.866], [4.044, 10.036, 20.809], [4.355, 6.383, 20.381], [6.207, 6.95, 21.088], [4.378, 0.603, 22.888], [1.547, 4.528, 20.831], [7.383, 8.562, 20.621], [4.377, 9.638, 24.285], [0.878, 0.605, 22.889], [0.878, 4.385, 24.276], [1.596, 0.787, 19.521], [4.38, 8.383, 22.702], [8.367, 7.35, 17.214], [7.876, 4.384, 24.274], [3.654, 4.457, 20.328], [2.628, 0.288, 24.706], [4.686, 2.362, 17.009], [1.913, 0.692, 17.342], [10.307, 5.32, 20.528], [2.63, 6.974, 23.182], [9.624, 3.092, 24.649], [9.41, 8.077, 20.862], [10.102, 1.364, 20.579], [3.145, 4.197, 18.36], [9.834, 4.98, 18.578], [9.631, 8.344, 24.659], [5.143, 7.902, 17.704], [8.908, 3.207, 19.284], [10.446, 0.712, 15.057], [7.878, 5.859, 22.89], [9.627, 1.722, 23.177], [2.397, 6.635, 21.032], [9.629, 6.975, 23.184], [2.63, 5.532, 24.703], [7.104, 8.109, 18.684], [3.582, 8.735, 16.91], [5.77, 9.962, 17.364], [2.751, 1.239, 21.172], [2.629, 3.092, 24.641], [0.873, 3.132, 22.691], [9.629, 0.287, 24.71], [2.628, 1.721, 23.172], [7.877, 3.132, 22.688], [4.464, 5.937, 18.383], [9.628, 5.532, 24.703], [0.88, 5.857, 22.889], [4.387, 8.26, 19.624], [0.878, 8.382, 22.702], [3.831, 0.167, 17.064], [0.878, 9.639, 24.284], [6.129, 6.974, 23.182], [6.127, 3.09, 24.642], [0.646, 7.968, 19.99], [10.087, 7.085, 18.364], [3.758, 0.477, 19.059], [4.379, 5.857, 22.885], [2.628, 8.344, 24.656], [10.146, 2.132, 13.071], [5.974, 2.679, 16.241], [7.181, 1.922, 16.755], [10.123, 1.402, 18.107], [0.635, 7.298, 13.601], [0.012, 4.29, 16.731], [0.907, 4.095, 14.437], [9.476, 7.022, 15.528], [10.307, 10.164, 12.755], [1.185, 4.671, 15.877], [7.399, 0.218, 17.568], [8.135, 5.525, 17.842], [8.212, 0.644, 13.784], [4.008, 0.384, 14.932], [6.209, 4.156, 16.082], [7.986, 0.792, 19.267], [6.144, 5.669, 14.987], [1.772, 2.951, 19.394], [0.835, 8.624, 15.813], [4.801, 1.206, 13.982], [5.799, 2.149, 14.696], [9.238, 1.725, 19.334], [5.599, 0.401, 12.946], [9.663, 0.742, 13.757], [2.509, 4.116, 16.348], [0.391, 7.369, 15.044]]}, "structure_after_r2SCAN": {"cell_angstrom": [10.5, 10.5, 30.0], "elements": "Si O O O O O Si Si Si O O Si O O O O Si O Si O O Si Si O O O Si O O Si O O Si Si O Si O Si O O Si Si Si O O O O O Si O O O O O O O O O Si O O O Si O Si O Si O O O Si O Hf Hf Hf O O O O O O O O O O O O Hf Hf Hf O O Hf Hf Hf O Hf Hf O Hf Hf O O O O O Hf O O O Hf Hf O Hf O O O Hf O Hf O O O O O O O O Hf O O O O O O Hf Hf Hf O Hf O O O O O P O O O O O O O P Ga O O O O O Ga O O P O P O P O P", "tags": "11100010111010010101100000010100011110001100100101010010101101101001010122221122211221111112112221212121112211112111221221111222221221212221112211111111111111111111111111", "positions_angstrom": [[9.691, 5.674, 11.278], [9.108, 5.133, 9.86], [4.049, 10.13, 9.73], [1.648, 9.165, 5.668], [3.771, 7.743, 5.29], [7.476, 1.032, 5.931], [2.761, 2.151, 12.037], [8.667, 5.42, 8.344], [0.145, 3.412, 13.018], [1.884, 0.862, 12.097], [5.626, 3.8, 11.292], [5.131, 8.196, 6.077], [6.827, 8.354, 12.914], [7.151, 5.95, 8.224], [3.136, 3.356, 7.233], [7.476, 5.809, 13.736], [9.757, 3.975, 6.322], [9.649, 4.398, 12.292], [4.71, 3.02, 7.205], [3.562, 2.368, 10.695], [1.974, 4.29, 9.43], [0.182, 9.459, 6.284], [2.316, 7.725, 5.986], [6.136, 0.165, 7.953], [9.752, 8.157, 5.947], [8.655, 4.036, 7.51], [6.038, 0.501, 6.394], [1.813, 9.122, 10.985], [9.465, 2.635, 5.517], [2.02, 4.863, 10.929], [4.958, 1.707, 6.267], [1.26, 6.576, 5.567], [10.224, 6.617, 6.132], [3.396, 8.964, 10.708], [3.819, 2.078, 13.265], [5.137, 2.631, 10.327], [1.276, 5.921, 15.674], [5.891, 5.716, 7.235], [1.317, 1.88, 8.535], [0.708, 3.971, 7.039], [5.667, -0.025, 9.523], [5.002, 5.11, 12.088], [0.189, 0.71, 8.694], [9.818, 6.382, 7.703], [5.99, 6.312, 11.617], [0.458, 9.828, 7.86], [9.933, 0.17, 5.568], [6.021, 1.301, 10.41], [9.016, 1.282, 6.284], [1.631, 3.457, 12.017], [6.062, 6.858, 6.061], [10.498, 0.386, 10.249], [9.345, 1.273, 7.905], [4.539, 5.926, 8.127], [3.544, 7.551, 9.946], [2.402, 7.455, 7.596], [8.683, 6.858, 11.687], [9.585, 5.311, 5.394], [0.828, 10.285, 11.504], [3.465, 5.248, 11.461], [4.741, 8.423, 7.648], [4.284, 8.852, 12.05], [7.278, 6.818, 12.533], [5.104, 2.772, 8.75], [5.851, 9.326, 12.109], [5.697, 9.625, 5.571], [1.774, 3.389, 8.104], [0.808, 5.893, 11.053], [5.662, 4.224, 6.636], [4.878, 4.965, 13.674], [3.788, 7.325, 8.403], [6.377, 9.399, 10.544], [4.469, 3.449, 24.154], [7.97, 8.702, 24.172], [6.219, 0.785, 23.057], [7.969, -0.33, 22.78], [6.378, 6.667, 16.202], [1.556, 4.694, 18.746], [6.221, 7.407, 24.541], [4.47, 2.196, 22.569], [7.973, 7.451, 22.587], [8.698, 9.238, 16.962], [0.647, 9.08, 18.555], [6.217, 4.596, 24.586], [6.216, -0.649, 24.593], [2.118, 8.733, 20.47], [6.116, 9.479, 20.885], [0.171, 9.876, 16.768], [4.054, 9.37, 20.698], [4.458, 5.713, 20.28], [6.311, 6.202, 20.956], [4.469, -0.331, 22.772], [1.584, 4.038, 20.672], [7.355, 8.001, 20.61], [4.469, 8.703, 24.169], [0.969, -0.33, 22.773], [0.969, 3.451, 24.159], [1.69, 0.244, 19.39], [4.472, 7.449, 22.585], [8.36, 7.015, 17.209], [7.968, 3.449, 24.157], [3.657, 3.822, 20.176], [2.719, -0.647, 24.59], [4.656, 2.168, 17.014], [1.963, 0.325, 17.136], [10.377, 5.348, 20.53], [2.721, 6.039, 23.066], [9.716, 2.157, 24.532], [9.329, 8.197, 20.525], [10.177, 0.739, 20.513], [3.184, 3.564, 18.213], [9.805, 4.688, 18.61], [9.722, 7.41, 24.542], [5.138, 7.397, 17.658], [9.282, 2.844, 19.464], [10.334, 0.519, 14.999], [7.97, 4.925, 22.774], [9.718, 0.788, 23.061], [2.543, 5.904, 20.972], [9.721, 6.04, 23.067], [2.721, 4.598, 24.587], [7.049, 7.705, 18.63], [3.603, 8.219, 16.772], [5.777, 9.552, 17.278], [2.856, 0.544, 21.043], [2.72, 2.158, 24.525], [0.965, 2.197, 22.575], [9.72, -0.648, 24.594], [2.719, 0.786, 23.055], [7.969, 2.197, 22.572], [4.443, 5.369, 18.251], [9.719, 4.598, 24.587], [0.971, 4.922, 22.773], [4.44, 7.622, 19.572], [0.97, 7.448, 22.585], [3.827, -0.377, 16.91], [0.969, 8.704, 24.168], [6.22, 6.04, 23.065], [6.218, 2.155, 24.526], [0.549, 7.547, 19.98], [10.105, 6.715, 18.245], [3.731, -0.215, 18.905], [4.471, 4.922, 22.768], [2.719, 7.41, 24.539], [10.079, 1.934, 12.964], [5.977, 2.402, 16.254], [7.114, 1.559, 16.756], [10.151, 0.987, 18.058], [0.484, 6.855, 13.477], [-0.102, 4.044, 16.694], [0.782, 3.81, 14.41], [9.394, 6.729, 15.459], [10.306, 9.979, 12.703], [1.085, 4.39, 15.848], [7.376, -0.15, 17.612], [8.091, 5.185, 17.893], [8.151, 0.432, 13.629], [4.006, 0.104, 14.82], [6.306, 3.854, 16.049], [7.967, 0.633, 19.22], [6.194, 5.352, 14.939], [1.916, 2.322, 19.251], [0.771, 8.35, 15.548], [4.778, 1.019, 13.942], [5.765, 1.913, 14.704], [9.35, 1.314, 19.337], [5.594, 0.307, 12.856], [9.601, 0.548, 13.683], [2.408, 3.804, 16.266], [0.295, 7.036, 14.926]]}, "run_times": ["melt and quench of 2 cells with the learned potential PET-MAD, 64 runs (170 atoms): 2,056 to 5,456 s each on 4 vCPUs (AMD EPYC, Intel Xeon).", "r²SCAN relaxation, 127 runs (170 atoms): 117 to 1,226 s each on 16 vCPUs (AMD EPYC, Intel Xeon).", "HSE06 single point, 4 runs (170 atoms): 515 to 1,251 s each on 16 vCPUs (AMD EPYC, Intel Xeon)."]}